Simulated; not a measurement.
{"formula": "Sr2Au3AlSn4", "space_group": "P-4m2", "property": "plasma frequency and Fermi velocity", "method": {"name": "r²SCAN", "program": "The DFT code and BoltzTraP2 26.3.1", "known_error": "In our tests on 28 metals, its plasma frequencies missed the measured ones by 13% in the median and were mostly too high, most of all in the magnets Fe and FeSn, at 1.7 and 2.6 times the measured."}, "notes": ["BoltzTraP2 interpolated the bands from 1350 irreducible k-points. The sums over the Fermi surface are at 300 K, without spin–orbit coupling. The plasma frequency is Drude's, unscreened. All electrons are taken to have one mean free path λ, which isn't calculated. Correlations that make electrons heavier are left out.", "The remaining notes are on the crystal's structure and ground state.", "r²SCAN puts grey tin, the reference for Sn, about 0.1 eV per atom too far below white tin, the metal (against the real difference in Mehl et al., arXiv:2010.07168). So a metal's formation energy can be about 0.1 eV too high for each Sn atom, as our fit to measured intermetallics also finds, with a wide scatter. That changes its energy above the hull only where elemental Sn is a competing phase."], "structure": {"cell": {"a": 4.549, "c": 12.016}, "sites": [["Sr", "2g", 0, 0.5, 0.2499], ["Au", "1a", 0, 0, 0], ["Au", "2g", 0, 0.5, 0.6422], ["Al", "1b", 0.5, 0.5, 0], ["Sn", "1c", 0.5, 0.5, 0.5], ["Sn", "1d", 0, 0, 0.5], ["Sn", "2g", 0, 0.5, 0.8652]], "relaxed_in": "r²SCAN", "starting_structure": "a calculated one from the Alexandria database"}, "values": {"plasma_frequency_eV": 4.41, "rms_fermi_velocity_1e5_m_per_s": 8.7, "resistivity_times_mean_free_path_1e-16_ohm_m2": 23.3, "lowest_plasma_frequency_eV": 2.07, "highest_plasma_frequency_eV": 5.2, "resistivity_times_mean_free_path_along_best_axis_1e-16_ohm_m2": 17.1, "resistivity_times_mean_free_path_along_worst_axis_1e-16_ohm_m2": 86.4}, "ground_state": {"method": "r²SCAN", "program": "dft", "energy_above_hull_meV_per_atom": 41, "magnetic_order": "none"}, "notes_on_the_results": {"notes": ["The plasma frequency is 5.20 eV in the ab plane and 2.07 along c, with a root mean square of 4.41. On their own k-mesh, these sums have 0.24 states per eV and atom at the Fermi level.", "The resistivity times λ is 17.1 × 10⁻¹⁶ Ω m² in the ab plane and 86.4 along c, with a harmonic mean of 23.3."]}, "run_times": {"this_property": ["r²SCAN single point with band energies (10 atoms, 196 k-points, bands at 40 k-points): 28 s on 4 vCPUs (AMD EPYC).", "r²SCAN single point with band energies, 8 runs (10 atoms, 196 k-points): from 14 s (bands at 93 k-points) to 53 s (bands at 1,350 k-points) on 16 vCPUs (AMD EPYC), summing to 4.5 min.", "BoltzTraP2, band interpolation and Boltzmann transport, 5 runs (10 atoms): from 4 s (4 bands, 40 irreducible k-points) to 16 s (5 bands, 1,350 irreducible k-points) on 4 vCPUs (AMD EPYC), summing to 37 s.", "Together these used 76 vCPU-minutes."]}}